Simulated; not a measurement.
{"formula": "SrCO3", "space_group": "Pnma", "property": "the elastic constants, and the bulk, shear and Young's moduli, in a hybrid", "method": {"name": "small strains in a hybrid, starting from the crystal as relaxed in r²SCAN0", "program": "dft", "run_in": "r²SCAN0", "as_run": ["The DFT code strained the relaxed crystal in r²SCAN0. Its stresses are corrected for a coarse k-mesh by runs of r²SCAN."], "by_quantity": ["bulk modulus: r²SCAN0, Hill's mean"], "in_general": "The crystal is strained slightly along each independent direction, in the hybrid that relaxed it and its own magnetic order. Each cell's atoms are relaxed on a coarse k-mesh, and r²SCAN's change of stress on a fine one corrects for that, except in a magnetic or correlated insulator, or where a strain nearly closes r²SCAN's gap. The moduli are Hill's means at 0 K. The DFT code relaxes the crystal and each strained cell's atoms, and gives the stresses. Our own scripts combine them and fit the constants."}, "notes": ["The DFT code strained the relaxed crystal in r²SCAN0. Its stresses are corrected for a coarse k-mesh by runs of r²SCAN."], "structure": {"cell": {"a": 5.986, "b": 5.087, "c": 8.389}, "sites": [["Sr", "4c", 0.2435, 0.25, 0.0839], ["C", "4c", 0.086, 0.25, 0.7417], ["O", "4c", 0.0949, 0.25, 0.59], ["O", "8d", 0.0866, 0.0329, 0.8181]], "relaxed_in": "r²SCAN0", "starting_structure": "a measured one from the Crystallography Open Database"}, "values": {"bulk_modulus_in_GPa": 67, "shear_modulus_in_GPa": 34, "Young's_modulus_in_GPa": 88}, "notes_on_the_results": {"notes": ["Elastic constants in GPa (atoms relaxed under strains of about 1%, x along a and y in the plane of a and b): C₁₁ = 79.5, C₁₂ = 35.6, C₁₃ = 46.3, C₂₂ = 161, C₂₃ = 58.6, C₃₃ = 113, C₄₄ = 40.1, C₅₅ = 37.5, C₆₆ = 29.3.", "A polycrystal, by Hill's mean: bulk modulus 67.2 GPa, shear modulus 34.4 GPa, Young's modulus 88.1 GPa, Poisson's ratio 0.28.", "Held at the hybrid's lattice and not its own, and with its atoms relaxed, r²SCAN gives a bulk modulus of 69.0 GPa and a shear modulus of 33.5 GPa."]}, "run_times": {"this_calculation": ["r²SCAN relaxation in a fixed cell for the elastic constants, 7 runs (20 atoms, 72 k-points): from 8 s (5 steps) to 18 s (6 steps) on 16 vCPUs, summing to 77 s.", "r²SCAN0 relaxation in a fixed cell for the elastic constants, 6 runs (20 atoms, 18 k-points): from 12 s (3 steps) to 20 s (4 steps) on 16 vCPUs (AMD EPYC), summing to 95 s.", "r²SCAN single point for the elastic constants, 12 runs (20 atoms): from 5 s (18 k-points) to 11 s (72 k-points) on 4 vCPUs (AMD EPYC), summing to 1.7 min.", "Together these used 53 vCPU-minutes."]}}